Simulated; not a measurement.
{"formula": "Hf3GeO8", "space_group": "P-43m", "property": "point defect", "of": {"defect": "Yb on Hf's site"}, "method": {"name": "r²SCAN supercell at one k-point, searched from several starting structures in PBEsol, corrected for its size, and set against HSE06's band edges", "program": "VASP 6.6.1, with our DFT code for the band edges and the permittivity, and pydefect 0.10.1 for the correction", "known_error": "Levels of a 4f shell weren't checked against measurement, but in r²SCAN Eu's lay 1.1 and 2.9 eV nearer the valence band, in two crystals, than an empirical model of spectra puts them; formation energies were 0.5 eV off for Schottky and Frenkel pairs, nearly all in halides, and a like calculation of neutral oxygen vacancies was 0.8 eV off."}, "notes": ["Each charge's spin was chosen at a k-point that splits degenerate levels, and in PBEsol unless another came close there, so a higher one may be the true one. Only the nearest neighbours are listed, so longer bonds may be left out.", "The remaining notes are on the crystal's structure and ground state.", "The gap in r²SCAN is typically 20 to 30% too narrow, by our tests."], "caution": "Some of these results are doubtful; see the notes after them.", "values": {"stable_charges": null, "transition_levels": null}, "structure": {"cell": {"a": 5.036}, "sites": [["Hf", "3c", 0, 0.5, 0.5], ["Ge", "1a", 0, 0, 0], ["O", "4e", 0.2043, 0.2043, 0.2043], ["O", "4e", 0.6997, 0.6997, 0.6997]], "relaxed_in": "r²SCAN", "starting_structure": "a calculated one from the Alexandria database"}, "ground_state": {"method": "r²SCAN", "program": "our DFT code", "energy_above_hull_meV_per_atom": 13, "magnetic_order": "none"}, "notes_on_the_results": {"notes": ["Charges from +2 to −2 were calculated, in a supercell of 96 atoms whose images lie 10.1 Å apart. There, at one mean-value k-point, away from Γ, VASP relaxed 15 defect structures with PBEsol, and then, with r²SCAN, the best at each charge that the defect held. A relaxation stops, often at its first step in the second functional, once it is predicted to gain under 4 meV more in the first or 8 meV in the second, and that gain is counted. One that runs out of steps may have up to 50 meV left. The size correction (after Kumagai and Oba) uses a static permittivity of 19.7.", "The band edges are HSE06's, by our DFT code, 6.1 eV apart. Aligned by the mean electrostatic potential, HSE06's valence-band top lies 0.74 eV below r²SCAN's, and its conduction-band bottom 0.50 eV above r²SCAN's, whose gap is 4.86 eV with the supercell's settings. These values leave out spin–orbit coupling, which hardly changes the ground state's gap. Unless it is said below, a deep level stays put while those edges move, so its depth changes by that edge's shift.", "The defect's levels aren't settled, since at a charge of +2, +1, 0 and −2 a run didn't finish or didn't settle.", "The study goes on without counting those runs of the defect, so none of the numbers below is settled. That leaves no calculated state at a charge of +2 and −2, though one there may be stable. It may lie far lower, so any formation energy below may be far too high, and any charge beyond those that were calculated is a guess. As the Fermi level rises through the gap, the defect's charge goes from 0 to −1. (0/−1) lies 1.03 eV above the valence-band top and 5.07 eV below the conduction-band bottom.", "At a charge of −1, with one unpaired electron and 93% of the atoms' spin on one Yb, it has 8 O at 2.19 to 2.41 Å, where Hf had 8 O at 2.08 to 2.34 Å. At a charge of 0, with two unpaired electrons and 49% of the atoms' spin on one Yb, it has 8 O at 2.18 to 2.39 Å, where Hf had 8 O at 2.08 to 2.34 Å.", "Formation energy, not settled: −0.10 eV with the Fermi level in mid-gap (1.92 eV at the valence-band top and −3.15 eV at the conduction-band bottom), under the conditions of growth that favour the defect most, with chemical potentials, counted from the elements at 0 K, of −7.49 eV for Yb and −9.21 eV for Hf, in equilibrium with O₂ gas at 1000 K and 1 bar, solid HfGeO₄ from the Materials Project and solid Yb₂Ge₂O₇ from the Materials Project. Where the energy is below zero, the defect would form until it had moved the Fermi level. These energies put the crystal 13 meV per atom above its competing phases of other formulas, which is within the functional's error, so it is taken as level with them, which narrows the chemical potentials' range or fixes them.", "At a charge of 0 the defect can capture an electron from the conduction-band bottom, which frees 5.07 eV. Its luminescence isn't settled, since its levels aren't, so these numbers are only for information. The atoms then move, by 1.1 amu^½ Å in mass-weighted distance, and give 0.49 eV to phonons, so the emission peaks at 4.58 eV. Of that relaxation, 0.32 eV is the correction for the cell's size, mostly for the ions' polarisation beyond it. The motion and its forces are only those within the cell. By the forces that set off that motion, the phonons' mean energy is 63 meV, and so the Huang–Rhys factor is 7.8. That makes the band 0.41 eV wide at half its height in the cold, and 0.45 eV at 300 K. The two states' parabolas cross 10.7 eV up, which is the classical barrier to capture without light. Any error in HSE06's gap passes into these energies.", "At a charge of +2, +1, 0 and −2 at least one starting structure didn't settle, or rearranged the whole cell, and is left out. Where Yb has a partly filled d or f shell, its levels are less sure, since r²SCAN misplaces such a shell. Spin–orbit coupling is left out, though it is strong in the f shell of Yb.", "Another form of this crystal is 1 meV per atom lower, so this one may be unstable to a distortion that this supercell can't hold."]}, "run_times": {"this_property": ["Our DFT code, r²SCAN single point (12 atoms, 5×5×5 k-mesh): 7 s on 4 vCPUs (AMD EPYC).", "Our DFT code, HSE06 single point with band energies (12 atoms, 54 k-points, bands at 1 k-point): 20 s on 16 vCPUs (AMD EPYC).", "Our DFT code, r²SCAN single point with band energies (12 atoms, 128 k-points, bands at 4 k-points): 7 s on 4 vCPUs (AMD EPYC).", "Our DFT code, r²SCAN DFPT Γ-point phonons, permittivity and Born charges with their ground state (12 atoms, 5×5×5 k-mesh, further k-points of its own for the field's response): 22 s on 16 vCPUs (AMD EPYC).", "pydefect, finite-size charge corrections, 8 runs: 2 to 3 s each on 4 vCPUs (Intel Xeon), summing to 17 s.", "Its runs, timed or not, include those on the perfect crystal, and any on an element, but not those behind its hull of competing phases."]}}